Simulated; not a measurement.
{"material": "amorphous SiO₂/largely crystalline HfO₂ with an oxide layer of 50% La and 50% Lu, at 10.9×10¹⁴ cations/cm²", "family": "thinner and thicker dipole layers between amorphous silica and largely crystalline hafnia", "design": {"dopant": "La", "codopant": "Lu", "share": 50, "cations": 12}, "added_cations_1e14_per_cm2": {"La": 5.44, "Lu": 5.44}, "method": "Learned potentials made this structure. NEP89 quenched the two films, and PET-MAD relaxed them, and then, with every mass set to 25 u, melted the middle of the stack at 5000 K, held it at 3200 K for 4.5 ps, cooled it to 1400 K in 9 ps and then to 100 K, and relaxed it. r²SCAN at 500 eV (PAW, Γ point, dipole correction) then relaxed it for up to 12 steps, towards 0.12 eV/Å. Atoms tagged 0 stayed where the potentials put them, and those tagged 2 moved as one body. The undoped stacks' and crystalline oxides' values were calculated beforehand in the DFT code, with the same PAW files. A threshold shift is the vacuum step of a blank, which is the same stack with a layer of HfO₂, less this stack's. The blank's layer has as many cations as this one. What HSE06 adds to the blank is taken from a blank with eight. No cell was tested for whether bonds still join the silica to the hafnia.", "check_against_measurements": "At this dose the method failed its check. With La, Al and Y, mean shifts from the blank were 0.37 V off, where predicting no shift gives 0.29, though the three came out in the measured order. From the stack with no layer, which wasn't the check's zero, they were 0.20 V off. The measured values were interpolated or scaled from other doses, and the other elements and quantities are unchecked at this one. Measured with La alone, in other stacks: −55 mV for each 10¹⁴/cm² (Suarez-Segovia et al., IEEE Electron Device Letters), and −0.35 V from a cap of unknown dose (Sato et al., VLSI Symposium 2008). No measured shift was compared for Lu.", "limits": "There is no silicon channel, gate metal or fixed charge, and the layer was put at the interface by hand. The potentials have no explicit long-range electrostatics. PET-MAD's energies favour large dipoles more than r²SCAN's do, so it probably exaggerates differences between layers. The slab's free faces can set its gap. The melt's height is fixed by an assumed volume for each oxide, which the added thickness mostly repeats.", "note": "This is one small glass. Its step scatters from glass to glass by 0.6 to 1.2 V, depending on the layer, so only the mean of many is a prediction. A state's shares are as the DFT code divides it among the atoms, and another division would give other shares.", "zero_of_the_shifts": "The blank only adds HfO₂ to HfO₂, which should shift nothing, yet its vacuum step lies 0.41 ± 0.05 V from that of the stack with no layer, for an unknown cause. So the zero of these shifts is unsure by about that much, and those from the blank were mostly more negative than the measured ones.", "threshold_shift_of_all_cells_V": {"mean": -0.626, "standard_error": 0.07, "cells": 127, "mean_from_the_stack_with_no_layer": -0.213}, "r2SCAN": {"vacuum_step_hafnia_less_silica_eV": -1.546, "slab_gap_eV": 3.577, "highest_filled_state_shares": {"O": 0.84, "Si": 0.01, "Hf": 0.0, "La": 0.02, "Lu": 0.13}, "lowest_empty_state_shares": {"O": 0.48, "Si": 0.01, "Hf": 0.29, "La": 0.2, "Lu": 0.02}, "threshold_shift_V": 0.462, "largest_force_left_eV_per_angstrom": 0.092, "dopants": {"La": {"effective_coordination_number": 4.57, "oxygen_bond_angstrom": 2.362, "share_of_its_oxygens_on_Si": 0.41, "share_of_its_oxygens_on_Hf": 0.52}, "Lu": {"effective_coordination_number": 4.89, "oxygen_bond_angstrom": 2.189, "share_of_its_oxygens_on_Si": 0.44, "share_of_its_oxygens_on_Hf": 0.48}}, "Si_O_Si_bridges": 40, "oxygens_on_one_Si": 16, "O_O_bonds": 0}, "structure_from_the_learned_potentials": {"cell_angstrom": [10.5, 10.5, 31.0], "elements": "O O O Si O O Si O O Si Si Si O O Si Si O Si O Si O Si Si Si O O Si O Si O O O Si Si O O Si O O Si O O Si O O O O O O O O O O Si O Si Si O O Si O O O O O O O O Si O O O O O O O Hf Hf Hf Hf Hf Hf O Hf O Hf O O O O Hf O Hf O O O Hf O O Hf O O O O O O Hf Hf O O O O Hf Hf O O O O O O O O O O Hf O O O O O Hf Hf Hf Hf O Hf O Hf O O O O O Hf O La La O O Lu La La O Lu O O O La O O O O Lu Lu O O Lu Lu O O O O O La", "tags": "100100001000001110111101111100100010100001000010111100110001100001110101211222212111111212221122221122111111212121212111212221212211222212121221111111111111111111111111111111", "positions_angstrom": [[0.344, 8.444, 12.016], [1.394, 6.51, 7.663], [8.62, 4.161, 5.406], [9.804, 7.525, 11.18], [8.257, 10.079, 8.946], [5.277, 7.773, 5.878], [3.845, 8.242, 6.445], [9.301, 0.424, 6.844], [5.13, 8.152, 10.521], [4.896, 7.31, 9.156], [1.675, 0.043, 9.031], [8.517, 4.153, 8.534], [9.757, 8.275, 7.577], [2.667, 0.768, 7.994], [8.241, 9.954, 10.552], [5.984, 1.117, 11.575], [6.347, 1.378, 13.145], [6.628, 7.547, 6.731], [4.299, 5.877, 9.622], [3.112, 1.52, 11.089], [3.708, 2.435, 9.89], [6.286, 4.977, 13.095], [4.367, 3.67, 6.448], [9.15, 8.434, 15.528], [9.321, 0.388, 11.224], [7.633, 4.186, 12.471], [8.876, 4.71, 11.477], [9.331, 6.202, 11.969], [2.022, 5.938, 6.281], [6.277, 7.185, 8.298], [4.898, 4.113, 12.945], [3.202, 4.806, 6.314], [3.911, 0.792, 6.984], [8.727, 9.536, 7.495], [6.156, 2.194, 10.26], [3.847, 7.892, 8.049], [0.593, 9.311, 13.344], [3.892, 2.138, 6.026], [4.679, 3.568, 8.038], [0.535, 7.675, 8.384], [0.061, 2.708, 6.575], [9.691, 9.275, 14.241], [7.195, 4.681, 6.076], [7.486, 8.92, 6.664], [1.434, 8.998, 8.627], [0.747, 5.16, 5.564], [6.738, 5.066, 14.684], [3.81, 9.864, 6.203], [0.095, 7.068, 9.824], [6.758, 10.322, 11.071], [5.642, 9.428, 16.855], [3.903, 7.842, 15.438], [7.202, 4.192, 7.614], [10.064, 4.243, 6.225], [10.172, 3.801, 11.445], [5.052, 7.573, 12.072], [5.148, 2.332, 8.966], [7.341, 6.294, 6.015], [0.371, 0.977, 8.83], [2.912, 9.064, 15.143], [2.127, 0.332, 10.556], [2.702, 7.331, 5.691], [9.688, 4.899, 7.677], [8.979, 2.593, 8.65], [5.714, 4.137, 5.598], [8.485, 8.378, 10.866], [3.618, 6.845, 12.281], [8.241, 4.811, 9.965], [9.943, 1.676, 7.699], [9.499, 9.368, 16.868], [5.21, 1.019, 7.98], [4.38, 0.824, 11.787], [10.114, 0.863, 25.594], [4.502, 1.542, 20.682], [10.046, 9.758, 21.848], [1.364, 3.256, 23.578], [3.117, 4.674, 24.06], [1.364, 2.011, 25.166], [8.37, 7.256, 25.169], [1.915, 2.488, 18.083], [6.616, 4.675, 24.059], [8.378, 3.377, 21.495], [5.155, 6.625, 18.54], [6.463, 5.613, 19.806], [3.669, 1.449, 17.905], [6.181, 0.58, 20.305], [3.284, 9.488, 21.968], [8.376, 8.505, 23.587], [7.556, 8.148, 15.535], [1.366, 5.784, 23.779], [10.117, 9.92, 24.072], [1.368, 8.506, 23.586], [0.753, 7.968, 17.524], [4.028, 6.756, 20.892], [10.12, 8.552, 25.549], [3.116, 8.554, 25.542], [8.366, 2.009, 25.164], [3.114, 3.306, 25.534], [1.011, 3.891, 19.48], [4.908, 3.218, 21.516], [10.115, 3.305, 25.54], [4.865, 0.536, 23.775], [1.838, 2.462, 15.994], [4.965, 9.494, 19.722], [6.804, 7.354, 20.818], [4.981, 4.244, 19.785], [3.314, 5.804, 19.178], [1.248, 2.997, 21.317], [4.868, 5.788, 23.771], [10.194, 4.483, 21.896], [6.613, 3.305, 25.53], [6.576, 9.746, 21.936], [3.114, 9.922, 24.068], [8.364, 8.679, 21.366], [3.121, 6.111, 25.588], [3.36, 4.113, 17.882], [8.368, 0.532, 23.78], [6.879, 2.088, 21.428], [7.603, 0.663, 15.579], [9.386, 2.152, 13.739], [3.115, 0.866, 25.59], [6.59, 4.675, 17.741], [1.363, 0.534, 23.781], [4.863, 3.262, 23.576], [6.615, 9.923, 24.068], [6.57, 4.611, 21.859], [6.617, 6.112, 25.587], [2.072, 9.41, 16.541], [8.371, 3.256, 23.578], [8.368, 5.785, 23.776], [5.212, 3.024, 17.753], [4.915, 8.385, 21.438], [4.864, 2.011, 25.16], [4.869, 7.258, 25.166], [10.116, 6.11, 25.592], [10.117, 4.671, 24.064], [8.906, 3.175, 16.136], [1.367, 7.257, 25.17], [3.036, 3.956, 21.832], [6.618, 8.554, 25.54], [8.127, 10.013, 19.72], [4.867, 8.51, 23.584], [6.613, 0.865, 25.588], [10.279, 5.582, 20.03], [6.44, 1.449, 18.465], [3.25, 4.949, 11.273], [8.693, 5.161, 16.626], [9.636, 7.203, 21.002], [2.519, 7.127, 17.924], [7.487, 10.259, 17.454], [10.302, 1.195, 15.588], [3.537, 2.248, 14.436], [5.357, 2.725, 15.832], [0.009, 1.819, 12.044], [5.486, 8.679, 13.133], [1.732, 1.5, 20.116], [0.782, 9.116, 19.133], [5.571, 6.76, 16.253], [3.818, 10.423, 14.865], [10.109, 7.164, 15.79], [9.82, 2.068, 21.122], [10.097, 6.378, 18.221], [7.498, 2.622, 14.536], [6.007, 9.956, 14.624], [8.339, 4.666, 19.852], [2.334, 2.498, 12.114], [10.312, 0.46, 19.763], [3.87, 9.847, 17.904], [0.165, 1.469, 17.934], [1.813, 8.566, 14.088], [0.997, 0.368, 13.379], [6.166, 6.348, 12.262], [1.629, 6.228, 20.288], [1.464, 8.286, 21.268]]}, "structure_after_r2SCAN": {"cell_angstrom": [10.5, 10.5, 31.0], "elements": "O O O Si O O Si O O Si Si Si O O Si Si O Si O Si O Si Si Si O O Si O Si O O O Si Si O O Si O O Si O O Si O O O O O O O O O O Si O Si Si O O Si O O O O O O O O Si O O O O O O O Hf Hf Hf Hf Hf Hf O Hf O Hf O O O O Hf O Hf O O O Hf O O Hf O O O O O O Hf Hf O O O O Hf Hf O O O O O O O O O O Hf O O O O O Hf Hf Hf Hf O Hf O Hf O O O O O Hf O La La O O Lu La La O Lu O O O La O O O O Lu Lu O O Lu Lu O O O O O La", "tags": "100100001000001110111101111100100010100001000010111100110001100001110101211222212111111212221122221122111111212121212111212221212211222212121221111111111111111111111111111111", "positions_angstrom": [[0.487, 8.362, 11.901], [1.394, 6.51, 7.663], [8.62, 4.161, 5.406], [9.852, 7.474, 11.162], [8.257, 10.079, 8.946], [5.277, 7.773, 5.878], [3.845, 8.242, 6.445], [9.301, 0.424, 6.844], [5.226, 8.15, 10.512], [4.896, 7.31, 9.156], [1.675, 0.043, 9.031], [8.517, 4.153, 8.534], [9.757, 8.275, 7.577], [2.667, 0.768, 7.994], [8.313, 9.91, 10.547], [6.077, 1.15, 11.514], [6.451, 1.45, 13.076], [6.628, 7.547, 6.731], [4.272, 5.897, 9.621], [3.19, 1.495, 11.087], [3.738, 2.422, 9.886], [6.436, 4.883, 12.947], [4.367, 3.67, 6.448], [9.66, 8.235, 15.531], [9.443, 0.294, 11.19], [7.792, 4.056, 12.398], [9.002, 4.658, 11.414], [9.438, 6.138, 11.974], [2.022, 5.938, 6.281], [6.277, 7.185, 8.298], [5.035, 4.042, 12.823], [3.202, 4.806, 6.314], [3.911, 0.792, 6.984], [8.727, 9.536, 7.495], [6.211, 2.212, 10.216], [3.847, 7.892, 8.049], [0.781, 9.215, 13.237], [3.892, 2.138, 6.026], [4.679, 3.568, 8.038], [0.535, 7.675, 8.384], [0.061, 2.708, 6.575], [9.903, 9.045, 14.148], [7.195, 4.681, 6.076], [7.486, 8.92, 6.664], [1.434, 8.998, 8.627], [0.747, 5.16, 5.564], [6.863, 5.014, 14.525], [3.81, 9.864, 6.203], [0.078, 7.014, 9.781], [6.852, 10.331, 11.093], [6.017, 9.328, 16.551], [4.136, 7.743, 15.283], [7.202, 4.192, 7.614], [10.064, 4.243, 6.225], [10.301, 3.76, 11.294], [5.326, 7.502, 12.036], [5.148, 2.332, 8.966], [7.341, 6.294, 6.015], [0.371, 0.977, 8.83], [3.206, 8.993, 14.936], [2.16, 0.343, 10.552], [2.702, 7.331, 5.691], [9.688, 4.899, 7.677], [8.979, 2.593, 8.65], [5.714, 4.137, 5.598], [8.527, 8.335, 10.886], [3.888, 6.829, 12.353], [8.275, 4.83, 9.956], [9.943, 1.676, 7.699], [9.979, 9.295, 16.764], [5.21, 1.019, 7.98], [4.486, 0.79, 11.728], [10.668, 0.733, 25.42], [5.033, 1.449, 20.477], [10.578, 9.663, 21.682], [1.919, 3.126, 23.404], [3.672, 4.543, 23.886], [1.919, 1.88, 24.992], [8.925, 7.125, 24.995], [2.374, 2.39, 17.93], [7.171, 4.544, 23.885], [8.918, 3.286, 21.317], [5.705, 6.51, 18.367], [6.984, 5.49, 19.626], [4.095, 1.303, 17.72], [6.703, 0.468, 20.108], [3.857, 9.382, 21.796], [8.93, 8.374, 23.413], [8.174, 7.664, 15.834], [1.921, 5.654, 23.605], [10.672, 9.789, 23.898], [1.923, 8.375, 23.412], [1.314, 7.918, 17.42], [4.618, 6.622, 20.752], [10.675, 8.422, 25.375], [3.67, 8.423, 25.368], [8.92, 1.878, 24.99], [3.669, 3.176, 25.36], [1.525, 3.784, 19.346], [5.447, 3.102, 21.343], [10.67, 3.174, 25.366], [5.42, 0.405, 23.601], [2.188, 2.446, 15.868], [5.501, 9.368, 19.519], [7.365, 7.25, 20.62], [5.476, 4.152, 19.636], [3.869, 5.735, 19.042], [1.784, 2.867, 21.152], [5.422, 5.658, 23.597], [10.732, 4.377, 21.747], [7.168, 3.175, 25.356], [7.116, 9.639, 21.762], [3.669, 9.792, 23.894], [8.908, 8.571, 21.192], [3.675, 5.981, 25.414], [3.842, 4.023, 17.752], [8.923, 0.401, 23.606], [7.426, 1.99, 21.195], [7.963, 0.56, 15.431], [9.602, 2.115, 13.617], [3.67, 0.735, 25.416], [7.084, 4.492, 17.635], [1.918, 0.403, 23.607], [5.418, 3.131, 23.402], [7.17, 9.792, 23.894], [7.116, 4.497, 21.693], [7.172, 5.981, 25.413], [2.435, 9.388, 16.357], [8.926, 3.126, 23.404], [8.923, 5.654, 23.602], [5.671, 2.889, 17.631], [5.484, 8.274, 21.254], [5.419, 1.881, 24.986], [5.424, 7.127, 24.992], [10.671, 5.979, 25.418], [10.672, 4.541, 23.89], [9.255, 3.186, 15.958], [1.922, 7.126, 24.996], [3.58, 3.832, 21.673], [7.173, 8.423, 25.366], [8.64, 9.894, 19.538], [5.422, 8.38, 23.41], [7.168, 0.734, 25.414], [10.841, 5.487, 19.909], [6.91, 1.287, 18.261], [3.28, 4.998, 11.322], [9.181, 5.157, 16.628], [10.2, 7.111, 20.859], [3.16, 7.271, 17.923], [7.88, 10.05, 17.253], [10.582, 1.172, 15.476], [3.855, 2.245, 14.333], [5.75, 2.599, 15.712], [0.168, 1.76, 11.926], [5.936, 8.5, 13.14], [2.234, 1.386, 19.951], [1.306, 9.09, 19.003], [5.921, 6.723, 16.016], [4.089, 10.349, 14.598], [10.781, 7.09, 15.71], [10.349, 1.966, 20.996], [10.702, 6.303, 18.114], [7.773, 2.652, 14.466], [6.249, 10.069, 14.402], [8.899, 4.586, 19.674], [2.458, 2.476, 12.134], [10.758, 0.38, 19.59], [4.291, 9.659, 17.729], [0.581, 1.443, 17.805], [2.082, 8.523, 13.891], [1.112, 0.283, 13.278], [6.372, 6.216, 12.048], [2.194, 6.119, 20.151], [2.012, 8.214, 21.086]]}, "run_times": ["melt and quench of 2 cells with the learned potential PET-MAD, 64 runs (174 atoms): 2,757 to 5,370 s each on 4 vCPUs (AMD EPYC, Intel Xeon).", "r²SCAN relaxation, 128 runs (174 atoms): 119 to 1,285 s each on 16 vCPUs (AMD EPYC, Intel Xeon).", "HSE06 single point, 3 runs (174 atoms): 583 to 1,109 s each on 16 vCPUs (AMD EPYC, Intel Xeon)."]}